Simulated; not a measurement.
{"formula": "BaSbO2Cl", "space_group": "Cmcm", "property": "Seebeck coefficient against doping and temperature", "of": {"carriers": "electrons"}, "method": {"name": "Boltzmann equation at a constant relaxation time, on HSE06's bands with spin–orbit coupling, as our own script fitted them to its levels and r²SCAN's", "program": "The DFT code and BoltzTraP2 26.3.1", "known_error": "In our only tests with gaps over 1 eV in r²SCAN, on three oxides and TiCoSb, whose gaps reach 2.2 eV, it fell short of all 14 measured coefficients, typically by a third."}, "notes": ["BoltzTraP2 interpolated the bands from 203 k-points that symmetry leaves distinct, and misses further points near the edges by about 1 meV.", "Each mass is that of one parabolic band with as many electrons and the same conductivity or Seebeck coefficient.", "The values without an axis are for grains of all orientations side by side.", "While one sign of carrier conducts, the coefficient depends on how the relaxation time changes with energy, and not on its length. The second set of values has scattering in proportion to the density of states, which in doped crystals missed measurements by more, nearly always falling short, and sometimes had the wrong sign.", "The highest power factor is sought among the dopings of 10¹⁷ to 10²¹ per cm³ that give the coefficient the carriers' own sign, and leave the Fermi level within 0.5 eV of the gap.", "Doping only moves the Fermi level in the static crystal's bands, which is crude at 10²¹ per cm³. Phonon drag and polarons are left out, and whether the crystal can be so doped or so heated isn't calculated.", "The remaining notes are on the crystal's structure and ground state.", "The gap in r²SCAN is typically 20 to 30% too narrow, by our tests."], "values": {"net_doping_per_cm3": [1e+18, 1e+19, 1e+20, 1e+21], "seebeck_coefficient_microvolt_per_K": {"300 K": [-555, -358, -174, -35], "600 K": [-636, -438, -243, -69], "900 K": [-677, -479, -282, -96]}, "seebeck_coefficient_with_scattering_by_density_of_states_microvolt_per_K": {"300 K": [-492, -297, -133, -28], "600 K": [-599, -402, -214, -53], "900 K": [-648, -450, -256, -75]}, "seebeck_coefficient_by_axis_microvolt_per_K": {"a": {"300 K": [-552, -355, -171, -32], "600 K": [-632, -433, -238, -57], "900 K": [-667, -469, -271, -76]}, "b": {"300 K": [-540, -344, -161, -25], "600 K": [-619, -421, -226, -51], "900 K": [-657, -459, -262, -74]}, "c": {"300 K": [-560, -364, -179, -39], "600 K": [-643, -445, -249, -76], "900 K": [-686, -488, -290, -108]}}, "conductivity_over_relaxation_time_1e18_per_ohm_m_s": {"300 K": [0.032, 0.32, 3.1, 26], "600 K": [0.029, 0.29, 2.9, 25], "900 K": [0.027, 0.27, 2.7, 23]}, "conductivity_over_relaxation_time_by_axis_1e18_per_ohm_m_s": {"a": {"300 K": [0.028, 0.28, 2.7, 21], "600 K": [0.025, 0.25, 2.4, 19], "900 K": [0.022, 0.22, 2.2, 17]}, "b": {"300 K": [0.014, 0.14, 1.3, 7.9], "600 K": [0.011, 0.11, 1.1, 7.4], "900 K": [0.0095, 0.095, 0.92, 6.8]}, "c": {"300 K": [0.054, 0.54, 5.3, 48], "600 K": [0.052, 0.52, 5.1, 47], "900 K": [0.05, 0.5, 4.9, 46]}}, "fermi_level_above_the_conduction_band_bottom_eV": {"300 K": [-0.1, -0.04, 0.03, 0.22], "600 K": [-0.26, -0.14, -0.01, 0.22], "900 K": [-0.44, -0.25, -0.07, 0.2]}, "conductivity_mass_in_electron_masses": {"300 K": [0.88, 0.88, 0.92, 1.1], "600 K": [0.97, 0.97, 0.99, 1.1], "900 K": [1.0, 1.0, 1.1, 1.2]}, "seebeck_mass_in_electron_masses": {"300 K": [1.6, 1.6, 1.6, 1.2], "600 K": [1.5, 1.5, 1.5, 1.2], "900 K": [1.4, 1.4, 1.4, 1.1]}, "highest_power_factor_over_relaxation_time_1e10_W_per_m_K2_s": {"300 K": 9.6, "600 K": 20, "900 K": 28}, "doping_at_that_power_factor_per_cm3": {"300 K": 1e+20, "600 K": 3e+20, "900 K": 4e+20}, "seebeck_coefficient_at_that_power_factor_microvolt_per_K": {"300 K": -147, "600 K": -166, "900 K": -170}, "gap_of_these_bands_eV": 3.96}, "structure": {"cell": {"a": 5.88, "b": 12.924, "c": 5.544}, "sites": [["Ba", "4c", 0, 0.1278, 0.25], ["Sb", "4c", 0, 0.4311, 0.25], ["O", "8e", 0.2837, 0, 0], ["Cl", "4c", 0, 0.7518, 0.25]], "relaxed_in": "r²SCAN", "starting_structure": "a measured one from the Crystallography Open Database"}, "ground_state": {"method": "r²SCAN", "program": "dft", "energy_above_hull_meV_per_atom": 0, "magnetic_order": "none"}, "notes_on_the_results": {"notes": ["The bands are r²SCAN's, corrected by a fit to HSE06's own levels at 40 k-points. Near the edges the fit misses a point that is left out of it by about 1 meV, on average.", "The bands have a gap of 3.96 eV, against a gap of 3.31 eV in r²SCAN with spin–orbit coupling.", "Within 0.3 eV of their bottom, the conduction bands have minima at a point near k = (0.36, 0, 0) (2 valleys). Here k is in the reciprocal axes of the conventional cell. Valleys with a barrier of under 15 meV between them count as one."]}, "run_times": {"this_property": ["r²SCAN+SOC single point with band energies, 4 runs (10 atoms, 48 k-points): from 11 s (bands at 8 k-points) to 25 s (bands at 88 k-points) on 16 vCPUs (AMD EPYC), summing to 76 s.", "Gaussian-process model of a hybrid's correction to the bands, 3 runs: 1 s each on 4 vCPUs (AMD EPYC), summing to 3 s.", "HSE06+SOC single point with band energies, 2 runs (10 atoms, 3×3×3 k-mesh, light settings): 58 s (bands at 14 k-points) and 80 s (bands at 18 k-points) on 16 vCPUs (AMD EPYC).", "BoltzTraP2, band interpolation and Boltzmann transport (10 atoms, 5 bands, 203 irreducible k-points): 3 s on 4 vCPUs (AMD EPYC).", "BoltzTraP2, band interpolation and search for valleys (10 atoms, 5 bands, 203 irreducible k-points): 2 s on 4 vCPUs (AMD EPYC).", "Together these used 58 vCPU-minutes."]}}